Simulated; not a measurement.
{"formula": "V2MoO8", "space_group": "Cm", "property": "band gap under pressure", "method": {"name": "r²SCAN+rVV10, from cells of slightly less and more volume with the shape and atoms relaxed, at 0 K", "program": "dft", "known_error": "In our tests of r²SCAN on nine mostly stiff crystals without moments, the gap's dE/d ln V was on average 1.0 eV from the measured one and its dE/dP 7 meV per GPa, though a soft crystal's error per GPa can be many times that."}, "notes": ["The remaining notes are on the crystal's structure and ground state.", "The gap in r²SCAN+rVV10 is typically 20 to 30% too narrow, by our tests."], "caution": "Some of these results are doubtful; see the notes after them.", "values": {"gap_slope_with_pressure_meV_per_GPa": null, "gap_slope_with_log_volume_eV": null, "least_direct_gap_slope_with_log_volume_eV": 2.73, "hydrostatic_bulk_modulus_GPa": 62.7}, "structure": {"cell": {"a": 18.887, "b": 3.633, "c": 4.149, "beta": 89.89}, "sites": [["V", "2a", 0, 0, 0], ["V", "2a", 0.3788, 0, 0.7864], ["Mo", "2a", 0.1889, 0, 0.8064], ["O", "2a", 0.0019, 0, 0.3804], ["O", "2a", 0.0907, 0, 0.891], ["O", "2a", 0.1891, 0, 0.3983], ["O", "2a", 0.2881, 0, 0.8865], ["O", "2a", 0.3781, 0, 0.4059], ["O", "2a", 0.4812, 0, 0.9015], ["O", "2a", 0.6897, 0, 0.9081], ["O", "2a", 0.8983, 0, 0.8864]], "relaxed_in": "r²SCAN+rVV10", "starting_structure": "a calculated one from the Alexandria database"}, "ground_state": {"method": "r²SCAN+rVV10", "program": "dft", "energy_above_hull_meV_per_atom": 27, "band_gap_eV": 1.32, "magnetic_order": "none"}, "notes_on_the_results": {"notes": ["With 2% less and more volume (steps of 0.02 in ln V), and the shape and atoms relaxed, the pressure changes by +1.47 and −1.04 GPa, which is a bulk modulus of 62.7 GPa. Each 1% of volume changes a by −0.01%, b by 0.04% and c by 0.96%, and the angles too.", "The r²SCAN+rVV10 gap changes by −65 meV when squeezed and by +52 meV when stretched. Those make no single slope. The squeezed side alone gives a dE/d ln V of 3.25 eV and the stretched side 2.58, and neither counts as a result.", "The least direct gap changes by −56 meV when squeezed and by +53 meV when stretched, so its dE/d ln V is 2.73 eV and its dE/dP is −43.6 meV per GPa.", "Its elastic constants didn't settle whether the structure is mechanically stable, and these results are for it with its symmetry kept."]}, "run_times": {"this_property": ["r²SCAN+rVV10 relaxation in a fixed cell, 9 runs (11 atoms, 240 k-points): from 12 s (2 steps) to 38 s (6 steps) on 16 vCPUs (AMD EPYC), summing to 3.3 min.", "r²SCAN+rVV10 single point with band energies, 3 runs (11 atoms): from 11 s (80 k-points, bands at 51 k-points) to 14 s (60 k-points, bands at 56 k-points) on 4 vCPUs (AMD EPYC), summing to 36 s.", "Together these used 56 vCPU-minutes."]}}